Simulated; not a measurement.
{"formula": "MnAsS4", "space_group": "C2/m", "property": "band gap", "method": {"name": "HSE06, without phonons or spin–orbit coupling", "program": "dft", "known_error": "In our tests HSE06 left no gap in two magnets that are measured to have one of about 1 eV or more."}, "notes": ["The calculation keeps the crystal's symmetry, so it could miss a gap that needs orbitals or charges to order, or atoms to pair.", "The remaining notes are on the crystal's structure and ground state.", "Without a U, r²SCAN+rVV10 can turn an insulating sulfide or selenide with moments into a metal, as r²SCAN did GaV₄S₈ in our tests, though most such metals had no gap in HSE06 either.", "r²SCAN+rVV10 can give a metal moments that are too large, or that the real one lacks, and can choose the wrong order."], "caution": "The crystal's structure or ground state is in some doubt; see the notes after the results.", "structure": {"cell": {"a": 11.625, "b": 3.39, "c": 5.941, "beta": 99.62}, "sites": [["Mn", "2a", 0, 0, 0], ["As", "2d", 0, 0.5, 0.5], ["S", "4i", 0.1188, 0, 0.3536], ["S", "4i", 0.386, 0, 0.1213]], "relaxed_in": "r²SCAN+rVV10", "starting_structure": "a calculated one from the Alexandria database"}, "values": {"band_gap_eV": 0.0}, "ground_state": {"method": "r²SCAN+rVV10", "program": "dft", "energy_above_hull_meV_per_atom": 52, "band_gap_eV": 0.0, "magnetic_order": "ferromagnetic", "kind_of_order_is_decided_in_this_method": false}, "notes_on_the_results": {"notes": ["Neither spin has a gap at the Fermi level in HSE06.", "The remaining notes are on the crystal's structure and ground state.", "The magnetic order is undecided, since the lowest states are too close to rank with confidence."]}, "run_times": {"this_property": ["HSE06 single point with band energies, 2 runs (6 atoms, 128 k-points, bands at 1 k-point, spin-polarised): 96 s to 1.8 min each on 16 vCPUs (AMD EPYC).", "PBEsol+U single point, 6 runs (6 atoms, 30 k-points, spin-polarised): 5 to 7 s each on 4 vCPUs (AMD EPYC), summing to 39 s.", "PBEsol+U search for the lowest filling of the orbitals (6 atoms, 30 k-points, spin-polarised, light settings): 32 s on 4 vCPUs (AMD EPYC).", "Together these used 60 vCPU-minutes."]}}